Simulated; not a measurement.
{"formula": "CuMn5S8", "space_group": "F-43m", "property": "relaxed structure and formation energy", "method": {"name": "r²SCAN", "program": "dft", "known_error": "On magnetic metals in our tests, it missed measured formation enthalpies by 0.08 eV per atom and volumes by 2% on average. Its competing phases and elements may have used one too. Put on one zero, their energies agreed within 0.13 meV per atom in nine of ten, but about one magnetic run in fifty ended in another state."}, "notes": ["A learned potential took the relaxation's first steps, and DFT finished it. No distortion of lower symmetry was looked for, except any that an order of spins or orbitals brings, so the crystal may be unstable against one.", "The hull is built from a list of measured and predicted phases of these elements, in the same method. Most of those were relaxed by a learned potential and then loosely by DFT, which in a few left the potential's cell as it was.", "In our tests the cohesive energies of 22 transition metals missed by 0.4 eV per atom on average, and a compound carries its elements' errors in proportion.", "The states at the Fermi level are averaged over about 0.1 eV.", "A label such as Mn1 counts that element's sites, in the structure's order.", "The formation energy is relative to fcc Cu, antiferromagnetic δ-Mn (lower in r²SCAN than its usual form) and orthorhombic S₈.", "Our list of phases has no other structure of this formula, so none was compared.", "Without a U, r²SCAN can turn an insulating sulfide or selenide with moments into a metal, as r²SCAN did GaV₄S₈ in our tests, though most such metals had no gap in HSE06 either.", "r²SCAN can give a metal moments that are too large, or that the real one lacks, and can choose the wrong order.", "r²SCAN's large moments on Mn made several metals' volumes over 5% too large in our tests."], "caution": "Some of these results are doubtful; see the notes after them.", "structure": {"cell": {"a": 10.024}, "sites": [["Cu", "4a", 0, 0, 0], ["Mn", "4c", 0.25, 0.25, 0.25], ["Mn", "16e", 0.6257, 0.6257, 0.6257], ["S", "16e", 0.3845, 0.3845, 0.3845], ["S", "16e", 0.8681, 0.8681, 0.8681]], "relaxed_in": "r²SCAN", "before_relaxation": {"source": "a calculated one from the Open Quantum Materials Database", "space_group": "F-43m", "cell": {"a": 9.745}, "sites": [["Cu", "4a", 0, 0, 0], ["Mn", "4c", 0.25, 0.25, 0.25], ["Mn", "16e", 0.6267, 0.6267, 0.6267], ["S", "16e", 0.3853, 0.3853, 0.3853], ["S", "16e", 0.8657, 0.8657, 0.8657]]}}, "values": {"formation_energy_eV_per_atom": -0.863, "energy_above_hull_meV_per_atom": 19, "cohesive_energy_eV_per_atom": 3.98, "band_gap_eV": 0.0, "states_at_fermi_level_per_eV_per_atom": 0.42, "unenhanced_sommerfeld_coefficient_mJ_per_K2_per_mol_of_atoms": 0.99, "density_g_per_cm3": 3.92, "volume_Å3_per_atom": 17.98, "magnetic_order": "ferrimagnetic", "kind_of_order_is_decided_in_this_method": true, "net_moment_μB_per_formula_unit": 10.0, "dimensions_of_bonding": 3, "is_polar": false, "nearest_neighbours_Å": {"Cu–S": 2.29, "Mn–S": 2.33}, "neighbours": {"Cu": "4 S at 2.29 Å [CuS₄ tetrahedron]", "Mn1": "4 S at 2.33 Å [MnS₄ tetrahedron]", "Mn2": "6 S (3 at 2.42 and 3 at 2.43 Å) [MnS₆ octahedron, angles 85 to 94°]", "S1": "4 Mn (1 at 2.33 and 3 at 2.42 Å)", "S2": "1 Cu at 2.29 Å and 3 Mn at 2.43 Å"}, "shortest_distances_of_other_pairs_Å": {"Mn–Mn": 3.53}, "lowest_mixture_of_other_formulas": [{"formula": "CuMn2S4", "space_group": "Fd-3m", "share_of_atoms": 0.5, "formation_energy_eV_per_atom": -0.788, "structure_is_by_analogy": true}, {"formula": "MnS", "space_group": "F-43m", "share_of_atoms": 0.286, "formation_energy_eV_per_atom": -1.12, "structure_is_from": "the Materials Project"}, {"formula": "MnS2", "space_group": "P-3m1", "share_of_atoms": 0.214, "formation_energy_eV_per_atom": -0.782, "structure_is_by_analogy": true}], "energy_above_that_mixture_meV_per_atom": 19}, "notes_on_the_results": {"notes": ["Through its 4 S, Cu shares corners with 12 Mn. Through its 4 S, Mn1 shares corners with 12 Mn (Mn–S–Mn 122°). Through its 6 S, Mn2 shares edges with 6 Mn, and corners with 3 Cu and 3 Mn (Mn–S–Mn 122°).", "The MnS in the mixture lies 45 meV per atom below its usual form, which is in space group Fm-3m (COD 9008675).", "The relaxed crystal is itself among the listed phases, one from OQMD.", "Against the structure on which the magnetic orders were first compared, the lowest one's relaxation shifts atoms by up to 0.04 Å.", "The Mn ions lie on a symmetry axis and, by a rough count from the net moment, may have their d level partly filled, and no run started from a Jahn–Teller distortion that alternates from ion to ion. So r²SCAN could have missed a gap that needs such a distortion, or an order of the orbitals or charges."]}, "run_times": {"relaxation_and_ground_state": ["The learned potential PET-OMat, first guess at the structure, which DFT may not use (14 atoms): 7 s on 4 vCPUs (Intel Xeon).", "r²SCAN single point, 10 runs (spin-polarised): from 11 s (14 atoms, 4×4×4 k-mesh) to 2.2 min (28 atoms, 108 k-points, light settings) on 4 vCPUs, summing to 7.8 min.", "r²SCAN single point, 4 runs (28 atoms, 108 k-points, spin-polarised, light settings): 15 to 29 s each on 16 vCPUs (AMD EPYC), summing to 89 s.", "r²SCAN single point (28 atoms, 108 k-points, spin-polarised, light settings): 4 s on one H100 GPU.", "r²SCAN relaxation (14 atoms, 6×6×6 k-mesh, spin-polarised, 6 steps): 13 s on 16 vCPUs (AMD EPYC).", "r²SCAN relaxation (14 atoms, 6×6×6 k-mesh, spin-polarised, 5 steps): 58 s on 4 vCPUs (Intel Xeon 6975P-C).", "r²SCAN relaxation (28 atoms, 72 k-points, spin-polarised, 7 steps): 6 s on one H100 GPU.", "r²SCAN single point with band energies, 2 runs (14 atoms, 7×7×7 k-mesh, spin-polarised): 26 s (bands at 2 k-points) and 43 s (bands at 45 k-points) on 4 vCPUs.", "Together these used 67 vCPU-minutes and 10 s of an H100."]}}